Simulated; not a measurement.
{"formula": "C8H24N2O4S", "space_group": "P4_2/nmc", "property": "electric field gradients and quadrupole couplings", "method": {"name": "r²SCAN+rVV10", "program": "dft", "known_error": "In our tests on 74 crystals, 83 quadrupole couplings of various elements lay typically 10% from the measured ones, and within 25% four times in five, though small ones can be far off."}, "notes": ["The gradients are for atoms at rest. Vzz is the tensor's principal value of largest size. A coupling is the size of eQVzz/h, for the isotope's tabulated quadrupole moment Q (Stone, IAEA, INDC(NDS)-0833, 2021). A site's number counts its element's sites in the structure's order.", "Our tests had no ²H, and no ¹⁴N in a molecule. Where water or a CH₃, NH₃ or NH₄ group turns, a measured coupling is an average, and can be far smaller.", "The remaining notes are on the crystal's structure and ground state.", "In a crystal of molecules, the gap in r²SCAN+rVV10 was typically 35 to 45% narrower than by G₀W₀ in our tests."], "caution": "Some of these results are doubtful; see the notes after them.", "structure": {"origin_choice": 2, "cell": {"a": 7.384, "c": 10.864}, "sites": [["C", "8g", 0.25, 0.0851, 0.6396], ["C", "8g", 0.25, 0.085, 0.9803], ["H", "8g", 0.25, 0.5321, 0.5787], ["H", "8g", 0.25, 0.5339, 0.0396], ["H", "16h", 0.0894, 0.1281, 0.1963], ["H", "16h", 0.0915, 0.1286, 0.4235], ["O", "8g", 0.25, 0.5855, 0.329], ["N", "4d", 0.25, 0.25, 0.0601], ["S", "2a", 0.75, 0.25, 0.75]], "relaxed_in": "r²SCAN+rVV10", "starting_structure": "a measured one from the Crystallography Open Database"}, "values": {"sites": {"C1": {"Vzz_1e21_V_per_m2": 4.07, "asymmetry": 0.09}, "C2": {"Vzz_1e21_V_per_m2": 4.38, "asymmetry": 0.01}, "H1": {"Vzz_1e21_V_per_m2": 2.71, "asymmetry": 0.08, "isotope": "2H", "quadrupole_coupling_size_MHz": 0.188, "highest_NQR_line_MHz": 0.144}, "H2": {"Vzz_1e21_V_per_m2": 2.59, "asymmetry": 0.12, "isotope": "2H", "quadrupole_coupling_size_MHz": 0.179, "highest_NQR_line_MHz": 0.14}, "H3": {"Vzz_1e21_V_per_m2": 2.59, "asymmetry": 0.1, "isotope": "2H", "quadrupole_coupling_size_MHz": 0.179, "highest_NQR_line_MHz": 0.139}, "H4": {"Vzz_1e21_V_per_m2": 2.59, "asymmetry": 0.09, "isotope": "2H", "quadrupole_coupling_size_MHz": 0.179, "highest_NQR_line_MHz": 0.138}, "O": {"Vzz_1e21_V_per_m2": 13.2, "asymmetry": 0.0, "isotope": "17O", "quadrupole_coupling_size_MHz": 8.17, "highest_NQR_line_MHz": 2.45}, "N": {"Vzz_1e21_V_per_m2": -0.28, "asymmetry": 0.89, "Vzz_axis": "at right angles to c", "isotope": "14N", "quadrupole_coupling_size_MHz": 0.136, "highest_NQR_line_MHz": 0.132}, "S": {"Vzz_1e21_V_per_m2": -0.015, "asymmetry": 0.0, "isotope": "33S", "quadrupole_coupling_size_MHz": 0.025, "highest_NQR_line_MHz": 0.013}}}, "ground_state": {"method": "r²SCAN+rVV10", "program": "dft", "energy_above_hull_meV_per_atom": 127, "magnetic_order": "none"}, "notes_on_the_results": {"notes": ["By Löwdin's projections, N's p orbital along the axis of Vzz holds 1.23 electrons, and the two across it 1.22 each on average. These counts move charge from anions to cations, so they compare only between sites with like neighbours, and to about 0.03 electron. In our tests an imbalance of under 0.2 electron followed the gradient poorly.", "Where the asymmetry is near 1, Vzz's sign and axis say little.", "The remaining notes are on the crystal's structure and ground state.", "Its volume ends 5% smaller than in the measured structure from which it began. The calculation leaves out thermal and zero-point expansion."]}, "run_times": {"this_property": ["r²SCAN+rVV10 single point with electric field gradients (78 atoms, 64 k-points): 9 s on 16 vCPUs (AMD EPYC).", "r²SCAN+rVV10 single point (78 atoms, 64 k-points): 15 s on 16 vCPUs (AMD EPYC).", "Together these used 6.4 vCPU-minutes."]}}